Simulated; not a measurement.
{"formula": "Cs3Na2NpCl9", "space_group": "P-3m1", "property": "relaxed structure and formation energy", "method": {"name": "r²SCAN+U (U = 1 eV on Np)", "program": "dft", "known_error": "On 18 oxides and halides of Np and Pu in our tests, each left out of the fit of its elements' energies, it missed measured formation enthalpies by 0.04 eV per atom on average, but, partly against estimated enthalpies, it put some halides 0.05 to 0.27 too low."}, "notes": ["A learned potential took the relaxation's first steps, and DFT finished it. No distortion of lower symmetry was looked for, except any that an order of spins or orbitals brings, so the crystal may be unstable against one.", "The values with spin–orbit coupling rest on a further run, with no atom moved and the spins started along c. All the others leave it out.", "The hull is built from a list of measured and predicted phases of these elements, in the same method. Most of those were relaxed by a learned potential and then loosely by DFT, which in a few left the potential's cell as it was.", "The energies of the metals with a U, and of O₂, F₂ and Cl₂, each have a shift that is fitted to measured formation enthalpies.", "In our tests on halides, partly against estimated enthalpies, the method favoured trivalent Np too much, by up to 0.25 eV per atom, which bears on the energy above the hull.", "A label such as Cs1 counts that element's sites, in the structure's order.", "The formation energy is relative to bcc Cs, bcc Na, Np's fitted energy and Cl₂'s fitted energy.", "Our list of phases has no other structure of this formula, so none was compared.", "The moments on neptunium are the spins alone, without the orbital moment, which opposes the spin and is usually as large or larger. The real moments on neptunium, and their order, may be quite different, or they may vanish.", "Neptunium has no stable isotope, so this crystal is radioactive.", "The formation energy isn't corrected for spin–orbit coupling.", "In our tests on NpO₂ and PuO₂, the gap in r²SCAN+U was 0.9 to 1.4 eV too narrow (against the measured gaps in McCleskey et al., J. Appl. Phys. 113, 013515, 2013).", "r²SCAN+U can choose the wrong magnetic order, or give one to a crystal that really has none."], "caution": "Some of these results are doubtful; see the notes after them.", "structure": {"cell": {"a": 7.65, "c": 9.538}, "sites": [["Cs", "1a", 0, 0, 0], ["Cs", "2d", "1/3", "2/3", 0.2793], ["Na", "2d", "1/3", "2/3", 0.8506], ["Np", "1b", 0, 0, 0.5], ["Cl", "3e", 0.5, 0, 0], ["Cl", "6i", 0.1613, 0.8387, 0.6573]], "relaxed_in": "r²SCAN+U (U = 1 eV on Np)", "before_relaxation": {"source": "a calculated one from the Alexandria database", "space_group": "P-3m1", "cell": {"a": 7.794, "c": 9.713}, "sites": [["Cs", "1a", 0, 0, 0], ["Cs", "2d", "1/3", "2/3", 0.2738], ["Na", "2d", "1/3", "2/3", 0.8525], ["Np", "1b", 0, 0, 0.5], ["Cl", "3e", 0.5, 0, 0], ["Cl", "6i", 0.1584, 0.8416, 0.6552]]}}, "values": {"formation_energy_eV_per_atom": -2.203, "energy_above_hull_meV_per_atom": 27, "band_gap_eV": 1.59, "gap_is_direct": false, "least_direct_gap_eV": 1.63, "density_g_per_cm3": 3.44, "volume_Å3_per_atom": 32.23, "magnetic_order": "ferromagnetic", "kind_of_order_is_decided_in_this_method": false, "net_moment_μB_per_formula_unit": 3.0, "band_gap_with_spin_orbit_eV": 1.53, "dimensions_of_bonding": 3, "is_polar": false, "nearest_neighbours_Å": {"Np–Cl": 2.61, "Na–Cl": 2.63, "Cs–Cl": 3.46}, "neighbours": {"Cs1": "12 Cl (6 at 3.83 and 6 at 3.91 Å) [CsCl₁₂ cuboctahedron]", "Cs2": "12 Cl (3 at 3.46, 6 at 3.87 and 3 at 4.27 Å) and 1 Na at 4.09 Å [CsCl₁₂ cuboctahedron]", "Na": "6 Cl (3 at 2.63 and 3 at 2.93 Å) [NaCl₆ octahedron, uneven bonds, angles 85 to 93°]", "Np": "6 Cl at 2.61 Å [NpCl₆ octahedron]", "Cl1": "2 Na at 2.63 Å (180° apart) and 4 Cs (2 at 3.46 and 2 at 3.83 Å)", "Cl2": "1 Np at 2.61 Å, 1 Na at 2.93 Å and 4 Cs (2 at 3.87, 1 at 3.91 and 1 at 4.27 Å)"}, "lowest_mixture_of_other_formulas": [{"formula": "Cs2NpCl6", "space_group": "P-3m1", "share_of_atoms": 0.6, "formation_energy_eV_per_atom": -2.292, "structure_is_by_analogy": true}, {"formula": "NaCl", "space_group": "Fm-3m", "share_of_atoms": 0.267, "formation_energy_eV_per_atom": -2.086, "structure_is_from": "the Materials Project"}, {"formula": "CsCl", "space_group": "Pm-3m", "share_of_atoms": 0.133, "formation_energy_eV_per_atom": -2.236, "structure_is_from": "the Materials Project"}], "energy_above_that_mixture_meV_per_atom": 27}, "notes_on_the_results": {"notes": ["Through its 6 Cl, Na shares corners with 3 Na (Na–Cl–Na 180°) and 3 Np. Through its 6 Cl, Np shares corners with 6 Na. That count leaves out Cs.", "The magnetic order is undecided, since the lowest states are too close to rank with confidence. The spins lie 7.7 Å or more apart and hardly couple, so they would be paramagnetic at all but the lowest temperatures.", "Occupations of the f shells' natural orbitals, out of 1 for each spin, with U = 1 eV on Np: Np, majority 1.00 × 3, 0.15, 0.14 × 2, 0.00 and minority 0.10 × 3, 0.03 × 3, 0.00. These 5f orbitals are found without spin–orbit coupling, which would mix them, so the real states are combinations of them.", "The electrons with a U may settle in several states, and this is the lowest that a search found in this cell.", "The band gap is indirect, from Γ to M. Both edges of the gap belong to the majority spin. The least direct gap within one spin lies at A."]}, "run_times": {"relaxation_and_ground_state": ["The learned potential PET-OMat, first guess at the structure, which DFT may not use (15 atoms): 8 s on 4 vCPUs (Intel Xeon).", "r²SCAN+U single point, 11 runs: from 15 s (15 atoms, 18 k-points, light settings) to 2.3 min (15 atoms, 18 k-points, spin-polarised) on 4 vCPUs (Intel Xeon), summing to 9.4 min.", "r²SCAN+U single point, 5 runs (spin-polarised): from 22 s (30 atoms, 18 k-points, light settings) to 2.4 min (30 atoms, 72 k-points) on 16 vCPUs (Intel Xeon), summing to 4.5 min.", "r²SCAN+U search for the lowest filling of the orbitals, 2 runs (15 atoms, 9 k-points, spin-polarised, light settings): 17 s to 1.9 min each on 4 vCPUs (Intel Xeon).", "r²SCAN+U relaxation (15 atoms, 18 k-points, spin-polarised, 5 steps): 63 s on 16 vCPUs (Intel Xeon).", "r²SCAN+U single point with band energies, 2 runs (15 atoms, 144 k-points, spin-polarised): 28 s (bands at 11 k-points) and 56 s (bands at 24 k-points) on 16 vCPUs (Intel Xeon).", "r²SCAN+U single point with band energies (15 atoms, 18 k-points, bands at 12 k-points, spin-polarised): 60 s on 4 vCPUs (Intel Xeon).", "r²SCAN+U+SOC single point with band energies (15 atoms, 18 k-points, bands at 12 k-points): 2.1 min on 16 vCPUs (Intel Xeon).", "Together these used 3.3 vCPU-hours."]}}